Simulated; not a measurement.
{"formula": "Sr2Ca2IrO6", "space_group": "C2", "property": "Bader charges", "method": {"name": "r²SCAN, with Bader's analysis of the density", "program": "our DFT code", "known_error": "In our tests on over 100 crystals, our DFT code's and VASP's mean charges of an element differed by 0.01 e in the median, and by about 0.3 e at most, in perchlorates, where our DFT code's match a calculation with all the electrons."}, "notes": ["Sites are numbered by element in the order of the structure's list, and are given only where an element's atoms differ by 0.05 e or more.", "A Bader charge is not an oxidation state: in a salt it's usually smaller, and in an alloy it also counts how the atoms share the space.", "Our own script averages the atoms' charges, and gives any maximum of the density on a bond between two like atoms of a non-metal or metalloid to those atoms.", "The values leave out spin–orbit coupling.", "The remaining notes are on the crystal's structure and ground state.", "The ground state's two gaps alone don't show whether spin–orbit coupling has inverted the bands.", "The magnetic orders were compared without spin–orbit coupling, which is strong on Ir, and can change which is lowest.", "r²SCAN can choose the wrong magnetic order, or give one to a crystal that really has none."], "caution": "The crystal's structure or ground state is in some doubt; see the notes after the results.", "structure": {"cell": {"a": 9.468, "b": 9.608, "c": 6.675, "beta": 92.47}, "sites": [["Sr", "2a", 0, 0, 0], ["Sr", "2b", 0, 0.2333, 0.5], ["Sr", "4c", 0.1792, 0.5499, 0.6376], ["Ca", "2a", 0, 0.3652, 0], ["Ca", "2b", 0, 0.8668, 0.5], ["Ca", "4c", 0.1743, 0.6865, 0.1424], ["Ir", "4c", 0.2478, 0.8658, 0.7533], ["O", "4c", 0.0617, 0.7595, 0.8054], ["O", "4c", 0.0691, 0.4752, 0.2945], ["O", "4c", 0.1359, 0.0383, 0.6739], ["O", "4c", 0.1363, 0.1957, 0.1673], ["O", "4c", 0.2329, 0.8007, 0.4625], ["O", "4c", 0.238, 0.422, 0.9584]], "relaxed_in": "r²SCAN", "starting_structure": "a calculated one from the Materials Project"}, "values": {"mean_charges_e": {"Sr": 1.58, "Ca": 1.54, "Ir": 1.59, "O": -1.31}, "charges_of_unlike_sites_e": {"Ca1": 1.5, "Ca2": 1.49, "Ca3": 1.59}, "mean_basin_volumes_Å3": {"Sr": 16.0, "Ca": 12.0, "Ir": 11.8, "O": 14.0}}, "ground_state": {"method": "r²SCAN", "program": "our DFT code", "energy_above_hull_meV_per_atom": 21, "magnetic_order": "ferromagnetic", "kind_of_order_is_decided_in_this_method": false}, "notes_on_the_results": {"notes": ["The remaining notes are on the crystal's structure and ground state.", "The magnetic order is undecided, since the lowest states are too close to rank with confidence.", "The gap depends on the order: in r²SCAN and on the same k-points, another state, with opposed spins and no net moment, has a gap of 0.27 eV.", "Without a U, the gap in r²SCAN of a compound with moments on an open d shell can be several times too narrow."]}, "run_times": {"this_property": ["Our DFT code, r²SCAN single point with Bader charges (22 atoms, 384 k-points, spin-polarised): 2.6 min on 16 vCPUs (AMD EPYC)."]}}